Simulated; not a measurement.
{"material": "amorphous Ge₂₉As₁₂Te₅₉", "family": "infrared chalcogenide glasses", "design": {"base": "Te", "second": "Ge", "second_percent": 29, "third": "As", "third_percent": 12, "fourth": null, "fourth_percent": 0}, "nominal_atomic_percent": {"As": 12.0, "Ge": 29.0, "Te": 59.0}, "method": "One cell of this glass, which learned potentials quenched from the melt and DFT then relaxed. One cell's values scatter about the glass's. The melts were cooled under a load, which was chosen to bring six trial glasses near their measured densities. So fast a quench leaves more disorder than a real glass has, and the composition may really crystallise or unmix. VASP then calculated the cells in r²SCAN+rVV10 at one k-point, without spin. A cell counts as relaxed if no force is over 0.15 eV/Å. A learned potential proposes how the ions follow a strain or a field, and directions in which it slides are pinned. That can leave one cell's modulus a fifth too high. The moduli are Voigt's averages, an upper bound. Neighbours are counted within 0.4 Å of the sum of their covalent radii but not across four-membered rings, and their means are over the atoms. The mean bond length averages each kind of bond's median. The formation energy is from the elements' crystals and molecules, whose runs had their own cutoff and k-meshes, with no correction. The electrons' responses are plain r²SCAN's. The spectrum is of independent electrons on a finer mesh, with the empty bands raised by HSE06's shift. Tauc's line is fitted where α is 100,000 to 400,000 per cm. The index is at 1550 nm, from that spectrum alone. The index leaves out the defects' absorption, below the Tauc gap or under 0.25 eV in r²SCAN. A nearly gapless cell's index can be a fifth from the others'.", "check_against_measurements": {"summary": "Against measurements on chalcogenide films and glasses, this method's mean error, and its root-mean-square error in a change, were: density 3% low and 4% (32 cases, and 1 with no value); Young's modulus 14% low and 20% (32 cases); index 7% high and 11% (18 cases); dielectric constant κ 4% high and 24% (8 cases, and 2 with no value); Tauc gap 22% low and 29% (27 cases). Over amorphous materials of all sorts, they were 1% high and 2% for 50 bond lengths, and 1% high and 13% for 53 coordination numbers. Between like materials the Tauc gap did no better than predicting no change. There were too few cases to judge dielectric constant κ. No formation energy or thermal conductivity was compared.", "properties": {"density": {"bar": "met", "least_change_taken_as_resolved": "10%"}, "Young's modulus": {"bar": "missed, with an error in a change of 20%, against a bar of 13% and 44% for predicting no change", "least_change_taken_as_resolved": "22%"}, "refractive index": {"bar": "missed, with an error in a change of 11%, against a bar of 3.5% and 22% for predicting no change", "least_change_taken_as_resolved": "13%"}, "mean bond length": {"bar": "missed, with an error in a change of 2.7% among films, against a bar of 2% and 22% for predicting no change", "least_change_taken_as_resolved": "4%"}, "mean coordination number": {"bar": "missed, with an error in a change of 13% (15% among films), against a bar of 10% and 69% for predicting no change", "least_change_taken_as_resolved": "17%"}}, "failed": {"Tauc gap, between like materials": "an error in a change of 29%, against a bar of 9% and 24% for predicting no change"}}, "doubts": ["Its gap in r²SCAN is under 0.25 eV on the spectrum's finer mesh, and defect levels often inflate such a cell's ε∞, which here is 14.3."], "atoms_in_the_cell": {"As": 12, "Ge": 29, "Te": 59}, "density_g_per_cm3": 5.337, "youngs_modulus_gpa": 22.191, "mean_coordination": 2.72, "mean_bond_length_angstrom": 2.634, "formation_energy_ev_per_atom": 0.065, "static_dielectric_constant": 22.746, "refractive_index": 4.218, "tauc_gap_ev": 0.693, "bulk_modulus_gpa": 14.699, "shear_modulus_gpa": 8.888, "electronic_dielectric_constant": 14.309, "hse06_gap_between_levels_at_gamma_ev": 0.567, "failures": [], "structure_from_the_learned_potential": {"cubic_cell_side_angstrom": 14.807, "positions_angstrom": {"As": [[13.253, 3.765, 13.76], [7.815, 11.195, 14.497], [8.251, 14.544, 12.28], [12.732, 6.193, 6.824], [5.883, 6.201, 0.586], [8.636, 12.877, 6.464], [11.963, 11.617, 5.18], [10.363, 8.39, 12.286], [7.236, 8.912, 13.607], [6.829, 5.446, 13.223], [8.099, 2.489, 1.049], [9.595, 11.77, 4.341]], "Ge": [[1.899, 4.122, 6.076], [4.066, 4.719, 4.992], [4.255, 5.423, 8.748], [5.355, 2.641, 3.95], [2.016, 11.393, 2.6], [13.367, 2.699, 5.531], [14.465, 14.231, 10.924], [2.936, 13.939, 9.854], [13.001, 12.212, 3.016], [3.78, 4.969, 0.954], [12.355, 9.686, 11.78], [11.146, 8.01, 3.45], [8.697, 4.287, 14.268], [2.943, 10.438, 8.283], [10.217, 0.082, 7.033], [13.687, 6.577, 11.279], [8.478, 8.114, 0.813], [13.219, 4.483, 3.554], [0.112, 4.754, 0.494], [13.63, 1.08, 1.837], [10.406, 0.771, 3.559], [6.991, 14.388, 5.334], [9.048, 12.205, 12.567], [9.351, 9.13, 10.18], [6.005, 1.989, 14.596], [12.935, 9.467, 9.331], [4.739, 12.364, 8.667], [5.162, 11.517, 5.062], [4.873, 8.775, 9.222]], "Te": [[10.921, 5.69, 4.855], [12.84, 9.131, 5.199], [12.392, 0.197, 5.464], [0.799, 9.174, 1.972], [10.063, 3.094, 12.38], [6.585, 14.229, 9.279], [3.798, 2.342, 1.214], [13.98, 1.29, 13.981], [4.43, 13.865, 5.843], [13.387, 10.501, 1.064], [14.221, 8.4, 13.084], [4.785, 8.472, 14.394], [0.738, 3.159, 2.442], [5.608, 3.313, 12.403], [4.786, 10.839, 11.082], [1.931, 11.01, 10.612], [11.732, 12.123, 12.593], [3.176, 9.976, 4.534], [0.839, 14.793, 8.603], [0.983, 10.937, 6.669], [3.683, 6.917, 10.76], [14.673, 7.538, 9.07], [11.528, 2.809, 2.051], [3.653, 12.409, 0.821], [2.185, 0.121, 12.296], [6.521, 4.054, 9.042], [13.965, 11.755, 8.694], [8.148, 11.41, 10.28], [9.611, 2.669, 6.814], [6.397, 11.667, 2.73], [7.053, 8.142, 3.059], [3.152, 6.28, 3.104], [2.235, 3.8, 8.639], [12.717, 3.726, 7.889], [8.984, 9.14, 4.824], [7.012, 14.382, 2.716], [9.946, 10.259, 0.942], [6.523, 10.605, 7.063], [11.095, 6.215, 11.072], [0.198, 6.086, 5.391], [4.541, 6.817, 6.56], [11.386, 13.782, 1.709], [12.527, 1.335, 10.337], [6.142, 14.278, 13.888], [0.513, 13.363, 3.418], [8.269, 5.959, 7.967], [1.026, 1.762, 5.478], [4.508, 1.287, 9.245], [10.133, 6.107, 0.632], [14.575, 4.165, 11.52], [10.812, 14.161, 9.491], [10.183, 0.712, 13.762], [6.894, 1.983, 6.313], [13.539, 6.568, 1.71], [7.378, 7.455, 10.126], [2.118, 5.768, 13.974], [10.74, 9.019, 7.975], [7.185, 4.219, 2.807], [1.392, 12.848, 13.932]]}}, "structure_relaxed_by_dft": {"cubic_cell_side_angstrom": 14.854, "positions_angstrom": {"As": [[13.212, 3.906, 13.79], [7.868, 11.246, 14.615], [8.308, 14.589, 12.323], [12.87, 6.272, 6.884], [5.854, 6.229, 0.535], [8.533, 12.726, 6.447], [11.846, 11.684, 5.142], [10.452, 8.384, 12.381], [7.142, 9.008, 13.733], [6.784, 5.448, 13.237], [8.055, 2.448, 1.063], [9.486, 11.69, 4.275]], "Ge": [[2.001, 4.202, 6.228], [4.188, 4.771, 5.142], [4.268, 5.491, 8.864], [5.348, 2.654, 4.023], [2.018, 11.479, 2.587], [13.489, 2.703, 5.541], [14.453, 14.418, 10.862], [2.958, 13.942, 9.98], [12.96, 12.221, 2.98], [3.819, 4.921, 1.019], [12.431, 9.702, 11.872], [11.238, 8.052, 3.314], [8.639, 4.275, 14.343], [3.027, 10.388, 8.347], [10.227, 0.016, 6.891], [13.858, 6.607, 11.299], [8.297, 8.067, 0.909], [13.334, 4.432, 3.575], [0.108, 4.727, 0.467], [13.625, 1.063, 1.793], [10.408, 0.772, 3.497], [6.987, 14.363, 5.299], [9.109, 12.217, 12.64], [9.465, 9.132, 10.254], [5.99, 1.953, 14.617], [13.046, 9.525, 9.428], [4.705, 12.429, 8.785], [5.102, 11.577, 5.005], [5.064, 8.727, 9.339]], "Te": [[11.105, 5.756, 4.836], [12.85, 9.283, 5.109], [12.472, 0.266, 5.316], [0.848, 9.25, 1.932], [10.06, 3.139, 12.462], [6.642, 14.275, 9.273], [3.801, 2.258, 1.197], [13.971, 1.414, 14.004], [4.402, 13.936, 5.782], [13.401, 10.456, 1.077], [14.384, 8.443, 13.12], [4.691, 8.541, 14.508], [0.75, 3.129, 2.453], [5.568, 3.311, 12.443], [4.897, 10.897, 11.108], [2.03, 11.068, 10.676], [11.802, 12.156, 12.65], [3.176, 9.966, 4.457], [0.924, 14.798, 8.575], [0.969, 10.859, 6.78], [3.854, 6.956, 10.957], [14.806, 7.602, 9.074], [11.573, 2.858, 2.1], [3.592, 12.665, 0.821], [2.096, 0.245, 12.309], [6.528, 4.049, 8.937], [14.075, 11.819, 8.759], [8.228, 11.423, 10.327], [9.588, 2.619, 6.614], [6.227, 11.724, 2.618], [6.978, 8.167, 3.242], [3.197, 6.224, 3.184], [2.167, 3.927, 8.813], [12.766, 3.752, 7.84], [9.072, 9.062, 4.833], [7.096, 14.378, 2.662], [9.953, 10.123, 0.919], [6.537, 10.627, 6.924], [11.266, 6.235, 11.154], [0.268, 6.083, 5.422], [4.523, 6.952, 6.685], [11.388, 13.821, 1.624], [12.481, 1.48, 10.335], [6.05, 14.319, 13.762], [0.42, 13.33, 3.536], [8.359, 5.955, 7.953], [1.105, 1.865, 5.492], [4.588, 1.296, 9.29], [10.033, 6.128, 0.686], [14.667, 4.158, 11.605], [10.887, 14.284, 9.381], [10.184, 0.745, 13.83], [6.882, 1.923, 6.33], [13.594, 6.482, 1.819], [7.583, 7.342, 10.21], [2.143, 5.751, 14.088], [10.868, 9.028, 8.058], [7.175, 4.214, 2.835], [1.235, 13.107, 14.03]]}}, "run_times": ["melt and quench on a learned NEP in LAMMPS, and an anneal on PET-MAD-S 1.6, 6 runs (100 atoms): 785 to 824 s each on 4 vCPUs (AMD EPYC).", "r²SCAN+rVV10 relaxation in VASP, 6 runs (100 atoms): 827 to 2,370 s each on 16 vCPUs (AMD EPYC, Intel Xeon).", "r²SCAN response to a field in VASP, 3 runs (100 atoms): 1,444 to 4,197 s each on 16 vCPUs (Intel Xeon).", "r²SCAN+rVV10 force constants in VASP, 3 runs (100 atoms): 592 to 845 s each on 16 vCPUs (AMD EPYC, Intel Xeon).", "r²SCAN+rVV10 elastic constants in VASP, 6 runs (100 atoms): 971 to 2,530 s each on 16 vCPUs (AMD EPYC, Intel Xeon).", "HSE06 levels in VASP, 4 runs (100 atoms): 169 to 253 s each on 16 vCPUs (AMD EPYC, Intel Xeon).", "r²SCAN optical spectrum in VASP, 4 runs (100 atoms): 366 to 1,021 s each on 16 vCPUs (AMD EPYC, Intel Xeon).", "r²SCAN response to a field in VASP, with no result: 94 s on 16 vCPUs (AMD EPYC)."]}